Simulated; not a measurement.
{"formula": "KNa2P3O9", "space_group": "P-1", "property": "lattice thermal conductivity", "of": {"temperature_K": 300}, "method": {"name": "the phonons' Boltzmann equation with three-phonon, four-phonon and isotope scattering, and wave-like tunnelling between branches, on forces from r²SCAN", "program": "The DFT code, phono3py 4.13 and FourPhonon 1.3, with our own scripts for the force constants", "known_error": "In our test of r²SCAN near 300 K on 7 crystals with such strongly damped phonons, it was typically a factor of 1.4 from the measured value, and mostly too low."}, "notes": ["The conductivity is a mean over directions, for the perfect lattice as it is at 0 K, whether or not that survives to this temperature.", "The force constants were fitted to the forces in 142 randomly displaced supercells, with Born charges found by perturbation theory with r²SCAN.", "The strongest bonds set the cubic forces' share, which says little of a loosely held atom.", "The carriers' medians are weighted by the heat that each mode carries, and that of the free path needn't be the product of the other two. These medians follow whichever modes still carry the heat, so more scattering can raise them.", "Branches are counted from the lowest at each wavevector.", "The phonons' mesh has 175 wavevectors, and a listed mode's share of the heat is that of all its equivalent wavevectors together. The modes nearest Γ also stand for the longer waves that the mesh misses, so their shares, and those of the lowest frequencies, depend on the mesh. The four-phonon rates are sampled at random, so the lifetime and share of a mode that is scattered mostly that way can be far off.", "Tunnelling between branches is in the conductivity, and is left out of the shares of the heat and of the medians.", "An element's sites are numbered in the order in which the structure lists them.", "Wavevectors q are in the reciprocal axes of the conventional cell.", "The remaining notes are on the crystal's structure and ground state.", "The gap in r²SCAN is typically 20 to 30% too narrow, by our tests."], "caution": "Some of these results are doubtful; see the notes after them.", "values": {"conductivity_W_per_m_K": 1.1, "conductivity_by_axis_W_per_m_K": {"a": 1.2, "b": 1.0, "c": 1.1}, "isotopically_pure_conductivity_W_per_m_K": 1.1, "conductivity_in_100_nm_grains_W_per_m_K": 0.96, "conductivity_by_axis_within_one_100_nm_grain_W_per_m_K": {"a": 1.1, "b": 0.91, "c": 0.92}, "frequency_below_which_heat_is_carried_in_100_nm_grains_cm-1": {"50%": 48, "90%": 149}, "percent_of_heat_by_the_lowest_three_branches_in_100_nm_grains": 67, "lattice_thermal_diffusivity_mm2_per_s": 0.51, "isochoric_heat_capacity_MJ_per_m3_K": 2.12, "heat_carriers": {"median_free_path_nm": 9.2, "median_speed_km_per_s": 2.4, "median_lifetime_ps": 3.4, "percent_of_heat_capacity_that_carries_half_the_heat": 0.71}, "frequency_below_which_heat_is_carried_cm-1": {"50%": 45, "90%": 130}, "percent_of_heat_by_frequency_cm-1": {"0 to 100": 85, "100 to 200": 8, "200 to 300": 1, "300 to 400": 0, "400 to 500": 0, "500 to 600": 2, "over 600": 4}, "percent_of_heat_by_branch": {"1": 23, "2": 31, "3": 18, "4": 3, "5": 2, "6": 2, "7 to 90": 22}, "modes_that_carry_the_most_heat": [{"branch": 2, "at": "q = (0, 1/5, 0)", "equivalent_wavevectors": 2, "frequency_cm-1": 29, "speed_km_per_s": 2.8, "lifetime_ps": 15, "percent_of_heat": 4.0}, {"branch": 1, "at": "q = (0, 0, 1/5)", "equivalent_wavevectors": 2, "frequency_cm-1": 16, "speed_km_per_s": 2.0, "lifetime_ps": 42, "percent_of_heat": 4.0}, {"branch": 2, "at": "q = (1/7, 1/5, 0)", "equivalent_wavevectors": 2, "frequency_cm-1": 30, "speed_km_per_s": 3.3, "lifetime_ps": 8.4, "percent_of_heat": 2.8}, {"branch": 2, "at": "q = (0, 0, 1/5)", "equivalent_wavevectors": 2, "frequency_cm-1": 18, "speed_km_per_s": 2.5, "lifetime_ps": 18, "percent_of_heat": 2.7}, {"branch": 1, "at": "q = (0, 1/5, 0)", "equivalent_wavevectors": 2, "frequency_cm-1": 22, "speed_km_per_s": 2.4, "lifetime_ps": 13, "percent_of_heat": 2.6}, {"branch": 3, "at": "q = (1/7, 0, 0)", "equivalent_wavevectors": 2, "frequency_cm-1": 37, "speed_km_per_s": 4.7, "lifetime_ps": 4.9, "percent_of_heat": 2.6}, {"branch": 2, "at": "q = (1/7, 0, 0)", "equivalent_wavevectors": 2, "frequency_cm-1": 22, "speed_km_per_s": 3.1, "lifetime_ps": 11, "percent_of_heat": 2.6}, {"branch": 3, "at": "q = (1/7, 1/5, 0)", "equivalent_wavevectors": 2, "frequency_cm-1": 47, "speed_km_per_s": 4.0, "lifetime_ps": 5.0, "percent_of_heat": 2.5}], "heat_capacity_weighted_anharmonic_linewidth_percent_of_frequency": 4.4, "cubic_forces_at_classical_thermal_displacements_percent_of_harmonic": 14, "four_phonon_percent_of_heat_carrying_phonons_scattering": 16, "tunnelling_percent_of_conductivity": 27}, "structure": {"cell": {"a": 6.728, "b": 6.878, "c": 9.449, "alpha": 86.91, "beta": 70.04, "gamma": 75.55}, "sites": [["K", "2i", 0.1588, 0.4648, 0.1628], ["Na", "2i", 0.2274, 0.9273, 0.8294], ["Na", "2i", 0.2851, 0.2166, 0.4869], ["P", "2i", 0.237, 0.7448, 0.4763], ["P", "2i", 0.2931, 0.9547, 0.1942], ["P", "2i", 0.3746, 0.3877, 0.7811], ["O", "2i", 0.0623, 0.6496, 0.5671], ["O", "2i", 0.1492, 0.8723, 0.3503], ["O", "2i", 0.1576, 0.0042, 0.0963], ["O", "2i", 0.248, 0.2659, 0.7386], ["O", "2i", 0.2583, 0.5785, 0.8697], ["O", "2i", 0.3326, 0.867, 0.548], ["O", "2i", 0.3943, 0.1067, 0.2294], ["O", "2i", 0.4317, 0.5682, 0.3662], ["O", "2i", 0.479, 0.7483, 0.1264]], "relaxed_in": "r²SCAN", "starting_structure": "a measured one from the Crystallography Open Database"}, "ground_state": {"method": "r²SCAN", "program": "dft", "energy_above_hull_meV_per_atom": 1, "magnetic_order": "none"}, "notes_on_the_results": {"notes": ["The conductivity would be 16% higher without four-phonon scattering, and unchanged in the relaxation-time approximation.", "Our own correction for the longest sound waves, which phono3py's mesh samples poorly, gives 13% of the conductivity.", "The grains' walls are taken to scatter every phonon. The conductivity in grains includes 0.30 W/(m K) of tunnelling, which was calculated again with the walls' scattering added to the modes' widths. The values by axis within one grain include tunnelling.", "Tunnelling isn't calculated again for the mean values without four-phonon scattering and with one isotope of each element, but is held at 0.30 W/(m K).", "By the fitted force constants, the lowest optical mode at Γ is 56 cm⁻¹, with 38% of its kinetic energy on O, 33% on K and 20% on P (13% on P3); and the lowest mode of the waves that double the cell, at q = (1/2, 1/2, 1/2), is 30 cm⁻¹, with 55% of its kinetic energy on O (10% on O3), 30% on P (11% on P2) and 11% on K. Under 40 cm⁻¹ the fit can be off by tens of cm⁻¹, and can hide a weak instability. A mode can be low because its atoms are heavy, so these shares needn't show which atom is held most loosely.", "At 300 K its phonons are strongly damped. Heat then also shifts their frequencies, which is left out, and can change the value by a third or more.", "A separate calculation of its harmonic spectrum, by frozen waves, found no imaginary mode at its own wavevectors."]}, "run_times": {"this_property": ["Drawing of randomly displaced supercells: 6 s on 4 vCPUs (AMD EPYC).", "r²SCAN single point, 142 runs: from 6 s (90 atoms, 4 k-points) to 56 s (150 atoms, 4 k-points) on 16 vCPUs, summing to 43 min.", "r²SCAN single point, 4 runs (90 atoms, 2 k-points): 22 to 25 s each on 4 vCPUs (Intel Xeon), summing to 94 s.", "r²SCAN DFPT permittivity and Born charges with their ground state (30 atoms, 24 k-points, further k-points of its own for the field's response): 16 s on 16 vCPUs (AMD EPYC).", "phono3py and FourPhonon, phonon Boltzmann transport with three-phonon scattering and randomly sampled four-phonon processes, after a fit of force constants to given forces (30 atoms, 175 three-phonon q-points): 24 min on 32 vCPUs (AMD EPYC).", "Together these used 24 vCPU-hours."]}}